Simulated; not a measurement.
{"material": "amorphous Si₅₉H₂₉C₁₂ at 2.250 g/cm³", "family": "covalent amorphous films", "design": {"base": "Si", "second": "C", "second_percent": 12, "third": "H", "third_percent": 29, "fourth": null, "fourth_percent": 0, "packing": 101}, "nominal_atomic_percent": {"C": 12.0, "H": 29.0, "Si": 59.0}, "method": "One cell of this glass, which learned potentials quenched from the melt and DFT then relaxed. One cell's values scatter about the glass's. Springs hindered gas molecules from forming while it was hot, and where there is Si they also hinder any O from bonding to C or H. The density is an input. So fast a quench leaves far more dangling bonds than a real film has, and the composition may really crystallise or unmix. VASP then calculated the cells in r²SCAN+rVV10 at one k-point, without spin. A cell counts as relaxed if no force is over 0.15 eV/Å. A learned potential proposes how the ions follow a strain or a field, and directions in which it slides are pinned. That can leave one cell's modulus a fifth too high. The moduli are Voigt's averages, an upper bound. Neighbours are counted within 0.4 Å of the sum of their covalent radii but not across four-membered rings, and their means are over the atoms other than hydrogen. The mean bond length averages each kind of bond's median, and leaves out bonds to hydrogen. The formation energy is from the elements' crystals and molecules, whose runs had their own cutoff and k-meshes, with no correction. The electrons' responses are plain r²SCAN's. The spectrum is of independent electrons on a finer mesh, with the empty bands raised by HSE06's shift. The index is at 633 nm, from ε∞ in a finite field, with that spectrum's dispersion. A defect's absorption can pull a cell's index below √ε∞.", "check_against_measurements": {"summary": "Against measurements on deposited films, at their measured densities, this method's mean error, and its root-mean-square error in a change, were: Young's modulus 15% high and 31% (9 cases, and 4 with no value); index 31% high and 76% (10 cases, and 7 with no value); dielectric constant κ 4% low and 23% (13 cases, and 1 with no value). Over amorphous materials of all sorts, they were 1% high and 2% for 50 bond lengths, and 1% high and 13% for 53 coordination numbers. The index did no better than predicting no change. No formation energy or thermal conductivity was compared.", "properties": {"Young's modulus": {"bar": "missed, with an error in a change of 31%, against a bar of 22% and 143% for predicting no change", "least_change_taken_as_resolved": "37%"}, "dielectric constant κ": {"bar": "missed, with an error in a change of 23%, against a bar of 15% and 40% for predicting no change", "least_change_taken_as_resolved": "27%"}, "mean bond length": {"bar": "missed, with an error in a change of 2.7% among films, against a bar of 2% and 22% for predicting no change", "least_change_taken_as_resolved": "4%"}, "mean coordination number": {"bar": "missed, with an error in a change of 13% (15% among films), against a bar of 10% and 69% for predicting no change", "least_change_taken_as_resolved": "17%"}}, "failed": {"refractive index": "an error in a change of 76%, against a bar of 3.5% and 18% for predicting no change"}}, "caution": "Some of these results are doubtful; see the notes after them.", "atoms_in_the_cell": {"C": 15, "H": 36, "Si": 74}, "density_g_per_cm3": 2.25, "youngs_modulus_gpa": 96.522, "mean_coordination": 4.022, "mean_bond_length_angstrom": 2.255, "formation_energy_ev_per_atom": 0.153, "pressure_gpa": 4.625, "bulk_modulus_gpa": 76.047, "shear_modulus_gpa": 37.456, "failures": [], "structure_from_the_learned_potential": {"cubic_cell_side_angstrom": 11.92, "positions_angstrom": {"C": [[3.936, 1.465, 4.744], [6.926, 11.042, 6.116], [5.376, 4.473, 3.665], [9.223, 11.341, 0.424], [5.878, 0.374, 0.002], [3.901, 2.532, 5.852], [6.368, 0.006, 7.263], [8.434, 11.221, 5.956], [5.947, 10.554, 1.875], [7.508, 1.638, 3.671], [11.196, 10.663, 3.094], [3.706, 11.907, 5.039], [7.275, 2.433, 2.404], [5.405, 11.873, 1.387], [10.542, 0.093, 3.197]], "H": [[6.023, 0.957, 6.86], [0.318, 10.701, 3.417], [3.726, 2.34, 11.813], [5.755, 10.426, 2.942], [9.066, 10.32, 0.768], [7.193, 0.265, 7.934], [9.524, 0.056, 2.819], [5.678, 0.713, 2.113], [7.019, 10.514, 1.715], [6.99, 2.077, 4.523], [10.247, 11.614, 0.668], [4.313, 11.848, 1.404], [4.53, 11.474, 5.603], [8.578, 0.077, 1.009], [7.173, 0.604, 3.577], [3.681, 11.376, 4.084], [6.439, 11.323, 5.18], [5.358, 2.42, 8.395], [8.864, 10.496, 5.266], [8.695, 0.292, 5.595], [11.181, 10.287, 2.072], [8.929, 11.091, 6.919], [8.564, 1.617, 3.932], [5.379, 1.288, 11.594], [7.756, 1.793, 6.432], [10.693, 9.928, 3.718], [3.15, 10.077, 2.528], [5.51, 9.691, 1.371], [8.316, 10.042, 3.158], [7.945, 3.304, 2.383], [10.461, 0.375, 4.25], [4.903, 1.548, 4.235], [6.939, 0.607, 0.016], [7.527, 1.865, 1.508], [3.194, 1.745, 3.988], [4.716, 2.415, 6.565]], "Si": [[9.095, 5.382, 3.979], [4.641, 7.669, 11.269], [8.86, 11.629, 10.515], [7.223, 4.909, 6.702], [11.521, 7.576, 9.658], [1.743, 0.729, 1.466], [5.831, 7.543, 9.225], [10.882, 2.386, 0.224], [2.072, 9.907, 9.724], [0.671, 0.973, 11.341], [0.613, 1.325, 5.921], [1.813, 7.67, 9.048], [2.679, 4.615, 1.763], [5.599, 3.257, 2.231], [0.966, 6.249, 4.217], [9.921, 2.508, 8.608], [10.733, 5.512, 10.258], [11.137, 8.717, 11.623], [2.764, 8.075, 6.983], [9.739, 5.683, 1.778], [11.577, 4.082, 8.74], [2.882, 6.318, 10.636], [6.811, 5.442, 4.491], [0.854, 8.239, 1.439], [10.582, 11.015, 9.049], [10.656, 5.215, 6.965], [5.538, 10.942, 10.665], [0.414, 6.562, 6.397], [11.531, 1.459, 2.341], [2.141, 11.518, 5.997], [5.867, 6.587, 0.974], [5.44, 5.61, 7.966], [0.041, 2.773, 4.196], [11.204, 8.566, 6.178], [3.882, 6.054, 6.32], [2.221, 2.797, 6.726], [8.112, 8.581, 3.272], [3.68, 9.783, 11.385], [10.107, 3.763, 5.248], [8.063, 7.278, 1.343], [2.304, 10.28, 1.314], [1.399, 6.062, 0.532], [6.564, 9.204, 6.405], [7.382, 3.877, 10.607], [7.891, 8.506, 8.144], [2.046, 8.223, 3.651], [1.437, 1.342, 9.17], [4.741, 9.036, 7.791], [8.501, 5.928, 10.061], [8.963, 2.09, 10.667], [7.482, 9.737, 10.162], [1.871, 4.21, 3.867], [8.54, 2.976, 6.795], [2.75, 11.602, 8.263], [3.978, 4.175, 4.921], [5.74, 4.425, 0.227], [1.966, 5.033, 7.276], [4.478, 5.831, 2.667], [10.228, 8.905, 8.224], [8.784, 8.095, 11.258], [8.712, 6.283, 7.759], [11.331, 4.717, 0.379], [5.501, 3.665, 9.198], [1.991, 3.58, 9.147], [3.448, 2.441, 1.379], [6.371, 7.816, 4.559], [4.115, 7.476, 4.231], [0.127, 10.683, 10.761], [3.781, 4.155, 10.681], [5.019, 11.256, 8.426], [9.81, 7.64, 4.521], [11.413, 0.912, 7.918], [1.391, 9.384, 5.566], [11.249, 7.093, 2.824]]}}, "structure_relaxed_by_dft": {"cubic_cell_side_angstrom": 11.92, "positions_angstrom": {"C": [[3.959, 1.495, 4.786], [6.928, 11.052, 6.086], [5.392, 4.468, 3.662], [9.128, 11.269, 0.406], [5.909, 0.33, 11.901], [3.924, 2.564, 5.897], [6.384, 0.007, 7.254], [8.434, 11.26, 5.898], [5.918, 10.521, 1.88], [7.517, 1.662, 3.67], [11.159, 10.667, 3.088], [3.739, 0.015, 5.084], [7.258, 2.43, 2.39], [5.415, 11.854, 1.373], [10.478, 0.087, 3.218]], "H": [[6.059, 0.975, 6.865], [0.267, 10.71, 3.461], [3.759, 2.129, 11.895], [5.764, 10.428, 2.96], [8.956, 10.25, 0.757], [7.217, 0.236, 7.933], [9.462, 0.04, 2.828], [5.701, 0.7, 2.092], [6.981, 10.421, 1.675], [6.997, 2.113, 4.521], [10.165, 11.525, 0.633], [4.32, 11.852, 1.378], [4.568, 11.508, 5.648], [8.498, 0.021, 0.993], [7.189, 0.62, 3.596], [3.718, 11.403, 4.124], [6.421, 11.342, 5.159], [5.477, 2.517, 8.256], [8.85, 10.588, 5.142], [8.674, 0.362, 5.605], [11.2, 10.335, 2.046], [8.961, 11.061, 6.837], [8.578, 1.657, 3.92], [5.387, 1.223, 11.538], [7.703, 1.838, 6.486], [10.635, 9.897, 3.656], [3.106, 10.023, 2.591], [5.414, 9.665, 1.418], [8.334, 10.049, 3.038], [7.904, 3.324, 2.356], [10.392, 0.351, 4.278], [4.925, 1.587, 4.268], [6.96, 0.605, 0.01], [7.522, 1.858, 1.497], [3.209, 1.767, 4.029], [4.724, 2.43, 6.625]], "Si": [[9.125, 5.405, 4.017], [4.541, 7.676, 11.372], [8.81, 11.563, 10.475], [7.245, 4.95, 6.67], [11.542, 7.586, 9.654], [1.697, 0.734, 1.585], [5.714, 7.678, 9.342], [10.831, 2.361, 0.242], [2.057, 9.89, 9.767], [0.61, 0.909, 11.464], [0.67, 1.365, 6.002], [1.836, 7.657, 9.075], [2.665, 4.588, 1.796], [5.555, 3.225, 2.234], [0.939, 6.214, 4.166], [9.929, 2.554, 8.641], [10.751, 5.522, 10.27], [11.119, 8.694, 11.627], [2.712, 8.07, 6.98], [9.709, 5.627, 1.789], [11.636, 4.077, 8.791], [2.844, 6.309, 10.663], [6.83, 5.467, 4.456], [0.861, 8.226, 1.414], [10.578, 11.035, 9.035], [10.72, 5.231, 7.03], [5.573, 10.889, 10.635], [0.42, 6.598, 6.315], [11.467, 1.474, 2.392], [2.161, 11.526, 6.02], [5.855, 6.54, 0.958], [5.539, 5.784, 7.976], [0.042, 2.767, 4.253], [11.263, 8.624, 6.066], [3.989, 6.151, 6.276], [2.241, 2.955, 6.742], [8.146, 8.593, 3.224], [3.661, 9.821, 11.436], [10.127, 3.793, 5.305], [8.052, 7.218, 1.344], [2.28, 10.315, 1.367], [1.371, 6.019, 0.571], [6.588, 9.193, 6.38], [7.353, 3.872, 10.6], [8.096, 8.553, 7.995], [2.092, 8.151, 3.581], [1.408, 1.241, 9.334], [4.733, 9.047, 7.739], [8.51, 5.905, 10.082], [8.927, 2.065, 10.662], [7.445, 9.521, 10.086], [1.889, 4.191, 3.928], [8.539, 2.996, 6.815], [2.728, 11.576, 8.308], [4.024, 4.201, 4.96], [5.636, 4.366, 0.196], [2.038, 5.277, 7.398], [4.483, 5.814, 2.659], [10.398, 8.945, 8.148], [8.795, 8.021, 11.275], [8.72, 6.293, 7.798], [11.306, 4.686, 0.39], [5.559, 3.746, 9.085], [2.009, 3.423, 9.093], [3.401, 2.419, 1.401], [6.404, 7.84, 4.511], [4.162, 7.471, 4.225], [0.086, 10.66, 10.788], [3.782, 4.204, 10.513], [5.018, 11.268, 8.417], [9.854, 7.664, 4.454], [11.431, 0.953, 7.973], [1.455, 9.393, 5.477], [11.261, 7.068, 2.748]]}}, "notes_on_the_results": {"known_limit": "A later test found that the cells of amorphous Si₅₉H₂₉C₁₂ at 2.250 g/cm³ (a packing of 101) have partly unmixed. On average, Si is 94% of the atoms in a cell's richer half and 36% in the other, where a random mix would give about 66% and 52%. The means over the cells may therefore depend on their size, and needn't be a uniform film's. "}, "run_times": ["melt and quenches on learned NEPs in LAMMPS, and an anneal on PET-MAD-S 1.6, 6 runs (124 to 125 atoms): 3,287 to 14,198 s each on 4 vCPUs (AMD EPYC, Intel Xeon).", "r²SCAN+rVV10 relaxation in VASP, 6 runs (124 to 125 atoms): 429 to 1,448 s each on 16 vCPUs (AMD EPYC, Intel Xeon).", "r²SCAN response to a field in VASP, 2 runs (124 atoms): 2,141 to 2,572 s each on 16 vCPUs (AMD EPYC).", "r²SCAN+rVV10 force constants in VASP, 2 runs (124 atoms): 1,005 to 1,072 s each on 16 vCPUs (AMD EPYC).", "r²SCAN+rVV10 elastic constants in VASP, 6 runs (124 to 125 atoms): 807 to 1,740 s each on 16 vCPUs (AMD EPYC, Intel Xeon).", "HSE06 levels in VASP, 4 runs (124 to 125 atoms): 91 to 143 s each on 16 vCPUs (AMD EPYC).", "r²SCAN optical spectrum in VASP, 4 runs (124 to 125 atoms): 410 to 721 s each on 16 vCPUs (AMD EPYC, Intel Xeon).", "r²SCAN response to a field in VASP, with no result, 2 runs: 84 to 93 s each on 16 vCPUs (AMD EPYC, Intel Xeon)."]}